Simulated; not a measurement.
{"formula": "Cu2PtGa", "space_group": "F-43m", "property": "relaxed structure and formation energy", "method": {"name": "r²SCAN", "program": "our DFT code", "known_error": "On alloys and other crystals with few anions or none in our tests, it missed measured formation enthalpies by 0.05 eV per atom and volumes by 1.5% on average. Its competing phases and elements may have used any of our builds. Put on one zero, their energies agreed within 0.13 meV per atom in nine of ten, but about one magnetic run in fifty ended in another state."}, "notes": ["A learned potential took the relaxation's first steps, and DFT finished it. No distortion of lower symmetry was looked for, except any that an order of spins or orbitals brings, so the crystal may be unstable against one.", "The values with spin–orbit coupling rest on a further run, with no atom moved. All the others leave it out. In our tests on six compounds, our DFT code and VASP differed by 0.01 eV per atom on average in the coupling's effect on the formation energy.", "The hull is built from a list of measured and predicted phases of these elements, in the same method. Most of those were relaxed by a learned potential and then loosely by DFT, which in a few left the potential's cell as it was.", "In our tests the cohesive energies of 22 transition metals missed by 0.4 eV per atom on average, and a compound carries its elements' errors in proportion.", "The states at the Fermi level are averaged over about 0.1 eV.", "A label such as Cu1 counts that element's sites, in the structure's order.", "The formation energy is relative to fcc Cu, fcc Pt and α-Ga."], "caution": "Some of these results are doubtful; see the notes after them.", "structure": {"cell": {"a": 5.956}, "sites": [["Cu", "4a", 0, 0, 0], ["Cu", "4c", 0.25, 0.25, 0.25], ["Pt", "4b", 0.5, 0.5, 0.5], ["Ga", "4d", 0.75, 0.75, 0.75]], "relaxed_in": "r²SCAN", "before_relaxation": {"source": "a calculated one from the Open Quantum Materials Database", "space_group": "F-43m", "cell": {"a": 6.015}, "sites": [["Cu", "4a", 0, 0, 0], ["Cu", "4c", 0.25, 0.25, 0.25], ["Pt", "4b", 0.5, 0.5, 0.5], ["Ga", "4d", 0.75, 0.75, 0.75]]}}, "values": {"formation_energy_eV_per_atom": -0.312, "energy_above_hull_meV_per_atom": 43, "cohesive_energy_eV_per_atom": 4.39, "band_gap_eV": 0.0, "states_at_fermi_level_per_eV_per_atom": 0.31, "unenhanced_sommerfeld_coefficient_mJ_per_K2_per_mol_of_atoms": 0.73, "density_g_per_cm3": 12.32, "volume_Å3_per_atom": 13.2, "magnetic_order": "none", "formation_energy_with_spin_orbit_eV_per_atom": -0.297, "band_gap_with_spin_orbit_eV": 0.0, "states_at_fermi_level_with_spin_orbit_per_eV_per_atom": 0.32, "dimensions_of_bonding": 3, "is_polar": false, "nearest_neighbours_Å": {"Cu–Cu": 2.58, "Cu–Ga": 2.58, "Cu–Pt": 2.58}, "neighbours": {"Cu1": "4 Cu at 2.58 Å, 4 Ga at 2.58 Å and 6 Pt at 2.98 Å", "Cu2": "4 Cu at 2.58 Å, 4 Pt at 2.58 Å and 6 Ga at 2.98 Å", "Pt": "10 Cu (4 at 2.58 and 6 at 2.98 Å) and 4 Ga at 2.58 Å", "Ga": "10 Cu (4 at 2.58 and 6 at 2.98 Å) and 4 Pt at 2.58 Å"}, "lowest_mixture_of_other_formulas": [{"formula": "PtGa", "space_group": "P6_3/mmc", "share_of_atoms": 0.5, "formation_energy_eV_per_atom": -0.708, "structure_is_from": "Alexandria"}, {"formula": "Cu", "share_of_atoms": 0.5}], "energy_above_that_mixture_meV_per_atom": 43}, "notes_on_the_results": {"notes": ["Another structure of this formula, one from Alexandria in space group I-4m2, lies 29 meV per atom below the crystal. That structure has a formation energy of −0.340 eV per atom and 13.1 Å³ per atom, and is listed with 4 atoms in its primitive cell. On its own mesh of k-points, that structure's gap is zero in r²SCAN.", "No lower state came from starting with parallel spins."]}, "run_times": {"relaxation_and_ground_state": ["The learned potential PET-MAD, first guess at the structure, which DFT may not use (4 atoms): 11 s on 4 vCPUs (Intel Xeon).", "Our DFT code, r²SCAN single point, 4 runs (4 atoms): from 5 s (9×9×9 k-mesh, light settings) to 9 s (9×9×9 k-mesh, spin-polarised, light settings) on 4 vCPUs (Intel Xeon), summing to 30 s.", "Our DFT code, r²SCAN relaxation, 2 runs (4 atoms): 11 s (9×9×9 k-mesh, 5 steps) and 25 s (16×16×16 k-mesh, 4 steps) on 4 vCPUs (Intel Xeon).", "Our DFT code, r²SCAN single point with band energies (4 atoms, 1,024 k-points, bands at 145 k-points): 16 s on 4 vCPUs (Intel Xeon).", "Our DFT code, r²SCAN single point with density of states (4 atoms, 14×14×14 k-mesh): 14 s on 4 vCPUs (Intel Xeon).", "Our DFT code, r²SCAN+SOC single point with density of states (4 atoms, 14×14×14 k-mesh): 20 s on 16 vCPUs (Intel Xeon).", "Together these used 12 vCPU-minutes."]}}